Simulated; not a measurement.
{"material": "P6₃/mmc Ti₂AlC(0001) on Pm-3m HfIr₃(110)", "family": "joints between two conductors", "design": {"substrate": "HfIr3", "film": "Ti2AlC", "fit": 1}, "method": "One abrupt interface between two stoichiometric slabs in vacuum, at 0 K, with the film strained to the substrate. Indices are on the axes of each space group's standard setting. Each crystal was relaxed beforehand in r²SCAN+rVV10 in VASP. The learned potential PET-MAD ranked its faces and endings, and with D3 chose the arrangement, and but for magnetic metals and some other magnets set the film's thinning and inner displacements and each slab's far face, which DFT holds as they are. r²SCAN+rVV10 in our DFT code (PAW, 480 eV, dipole correction) relaxed up to 6 Å on each side of the interface, and the same atoms of each slab alone, for up to three pairs of endings. The values are those of the pair with the highest work of separation less the cost of its two cuts, which is the potential's less what the bare slabs gain in DFT.", "check_against_measurements": {"summary": "The works were compared with published values for 30 pairs. The 6 pairs of solid elements, whose values rest on estimated surface energies, were 0.27 J/m² off (root mean square), but the 24 of a metal on a carbide, nitride or boride, mostly measured as liquid drops and then raised by 28% (the median by which the solid metals' calculated surface energies exceed their liquids' measured surface tensions), were 1.3 J/m² too high on average, and their differences hardly beat predicting none (1.15 against 1.26 J/m²). The work functions of 41 faces, nearly all of elements, were 0.31 eV off, and 0.11 eV too low on average. Works between other compounds, and the distance, are unchecked. About a fifth of the library was added after this comparison: most of its magnets, ordered alloys and semimetals, every crystal of over 24 atoms, and those with Pr, Nd or a noble gas.", "properties": {"work of separation": {"bar": "missed, with an error in a change of 1.18 J/m², against a bar of 0.45 and 1.44 for predicting no change", "least_change_taken_as_resolved": "1.45 J/m²"}, "contact potential": {"bar": "missed, with an error in a change of 0.41 eV, against a bar of 0.30 and 0.82 for predicting no change", "least_change_taken_as_resolved": "0.45 eV"}}}, "warnings": ["Nothing tests how far the two crystals would react in time, or whether this interface could be grown. Other faces, endings or oxygen contents can give very different values."], "substrate": {"formula": "HfIr3", "space_group": "Pm-3m", "lattice_lengths_A": [3.926, 3.926, 3.926], "face": "(110)", "cells_in_the_ending": 1, "outer_planes_before_relaxing": "Ir₂, HfIr at 1.4 Å, Ir₂ at 2.8 Å", "on_the_relaxed_bare_face": "each element's outermost atom lies at a depth of 0.0 Å for Ir and 1.3 Å for Hf", "bare_work_function_eV": 4.72}, "film": {"formula": "Ti2AlC", "space_group": "P6_3/mmc", "lattice_lengths_A": [3.052, 3.052, 13.682], "face": "(0001)", "cells_in_the_ending": 1, "outer_planes_before_relaxing": "Ti, C at 1.1 Å, Ti at 2.3 Å", "on_the_relaxed_bare_face": "each element's outermost atom lies at a depth of 0.0 Å for Ti, 1.1 Å for C and 4.6 Å for Al", "note": "The lattice lengths are the unstrained crystal's, and the bare levels the strained film's.", "bare_work_function_eV": 4.8}, "fit": "11 cells of Ti₂AlC(0001) on 4 of HfIr₃(110), with [5-4-10] along [001], in 87.2 Å² and 168 atoms; the film is strained by +2.4% and −4.0% in the plane and +0.6% along its normal", "values": {"work_of_separation_J_per_m2": 5.77, "shortest_distance_across_A": 2.37, "contact_potential_eV": 0.08}, "standard_errors": {}, "definitions": {"work_of_separation_J_per_m2": "The energy to part the interface into two relaxed slabs, with the film still strained.", "shortest_distance_across_A": "The shortest distance between an atom of the substrate and one of the film.", "contact_potential_eV": "The film's work function less the substrate's, on the bare faces that join."}, "search": ["the learned potential PET-MAD, with D3's dispersion, relaxed 32 placings of 4 pairs of endings, and has a work of separation of 6.13 J/m² for this one", "HfIr₃ ends, before relaxing and in one cell of its face, in Ir₂, HfIr at 1.4 Å, Ir₂ at 2.8 Å", "Ti₂AlC ends, before relaxing and in one cell of its face, in Ti, C at 1.1 Å, Ti at 2.3 Å"], "other_endings": ["in the same DFT with Ti₂AlC ending in Al, Ti at 2.3 Å, which ranks 0.82 J/m² behind: contact potential −0.45 eV and work of separation 4.94 J/m², with a bare work function of 4.28 eV for Ti₂AlC and Al–Ir nearest across (its joined cell's furthest atom, of Al, moved 2.05 Å; less sure, for a rearranged joined cell)"], "bonding": "shortest distance across 2.37 Å (Ti–Ir, the film's atom first); contacts within 1.17 times their covalent radii and 0.7 Å of both atoms' shortest: Ti–Ir 28.7 per nm² at 2.37–3.14 Å", "structure": {"cell_A": [[7.852, 0.0, 0.0], [0.0, 11.104, 0.0], [0.0, 0.0, 40.32]], "symbols": "Hf Ir Ir Ir Hf Ir Ir Ir Hf Ir Ir Ir Hf Ir Ir Ir Hf Ir Ir Ir Hf Ir Ir Ir Hf Ir Ir Ir Hf Ir Ir Ir Hf Ir Ir Ir Hf Ir Ir Ir Hf Ir Ir Ir Hf Ir Ir Ir Hf Ir Ir Ir Hf Ir Ir Ir Hf Ir Ir Ir Hf Ir Ir Ir Hf Ir Ir Ir Hf Ir Ir Ir Hf Ir Ir Ir Hf Ir Ir Ir Al Ti C Ti Al Ti C Ti Al Ti C Ti Al Ti C Ti Al Ti C Ti Al Ti C Ti Al Ti C Ti Al Ti C Ti Al Ti C Ti Al Ti C Ti Al Ti C Ti Al Ti C Ti Al Ti C Ti Al Ti C Ti Al Ti C Ti Al Ti C Ti Al Ti C Ti Al Ti C Ti Al Ti C Ti Al Ti C Ti Al Ti C Ti Al Ti C Ti", "substrate_atoms": 80, "positions_from_the_learned_potential_A": [[7.85, 2.78, 7.26], [0.0, 11.1, 7.28], [1.96, 4.17, 8.5], [1.96, 1.38, 8.5], [7.85, 11.1, 9.96], [0.0, 2.77, 9.91], [1.96, 1.39, 11.32], [1.96, 4.16, 11.32], [0.0, 2.78, 12.72], [0.0, 0.0, 12.72], [1.96, 4.16, 14.1], [1.96, 1.39, 14.1], [7.85, 0.0, 15.49], [7.85, 2.78, 15.5], [1.98, 1.41, 16.85], [1.98, 4.19, 16.88], [0.06, 2.8, 18.23], [0.01, 0.01, 18.31], [2.04, 3.99, 19.67], [1.98, 1.11, 19.55], [7.85, 8.33, 7.26], [0.0, 5.55, 7.28], [1.96, 9.72, 8.5], [1.96, 6.93, 8.5], [7.85, 5.55, 9.96], [0.0, 8.33, 9.91], [1.96, 6.95, 11.32], [1.96, 9.71, 11.32], [0.0, 8.33, 12.72], [0.0, 5.55, 12.72], [1.96, 9.72, 14.1], [1.96, 6.94, 14.1], [7.85, 5.56, 15.51], [0.01, 8.33, 15.48], [1.97, 6.95, 16.87], [1.97, 9.73, 16.87], [7.78, 8.3, 18.18], [7.85, 5.55, 18.33], [1.72, 9.56, 19.62], [1.87, 6.78, 19.63], [3.93, 2.78, 7.26], [3.93, 11.1, 7.28], [5.89, 4.17, 8.5], [5.89, 1.38, 8.5], [3.92, 11.1, 9.96], [3.93, 2.77, 9.91], [5.89, 1.39, 11.32], [5.89, 4.16, 11.32], [3.93, 2.78, 12.72], [3.93, 0.0, 12.72], [5.89, 4.16, 14.1], [5.89, 1.39, 14.1], [3.92, 0.0, 15.5], [3.93, 2.78, 15.51], [5.89, 1.38, 16.87], [5.88, 4.16, 16.88], [3.97, 2.77, 18.3], [3.95, 11.1, 18.38], [5.96, 4.34, 19.65], [6.06, 1.53, 19.62], [3.93, 8.33, 7.26], [3.93, 5.55, 7.28], [5.89, 9.72, 8.5], [5.89, 6.93, 8.5], [3.92, 5.55, 9.96], [3.93, 8.33, 9.91], [5.89, 6.95, 11.32], [5.89, 9.71, 11.32], [3.93, 8.33, 12.72], [3.93, 5.55, 12.72], [5.89, 9.72, 14.1], [5.89, 6.94, 14.1], [3.92, 5.55, 15.51], [3.92, 8.32, 15.52], [5.86, 6.92, 16.88], [5.87, 9.69, 16.84], [3.87, 8.34, 18.31], [3.92, 5.56, 18.43], [5.9, 9.98, 19.56], [5.84, 7.12, 19.66], [6.73, 7.74, 33.06], [5.57, 9.07, 30.81], [5.1, 7.39, 29.65], [6.77, 7.73, 28.5], [5.6, 9.07, 26.24], [6.79, 7.74, 23.99], [5.1, 7.35, 22.92], [5.57, 8.99, 21.71], [1.02, 9.76, 33.06], [7.71, 11.09, 30.81], [7.24, 9.41, 29.65], [1.06, 9.75, 28.5], [7.74, 11.09, 26.24], [1.06, 9.76, 23.94], [7.27, 9.41, 22.77], [7.74, 11.09, 21.44], [3.88, 8.75, 33.06], [2.71, 10.08, 30.81], [2.24, 8.4, 29.65], [3.92, 8.74, 28.5], [2.74, 10.08, 26.24], [3.91, 8.73, 23.98], [2.26, 8.41, 22.8], [2.73, 10.15, 21.69], [0.31, 1.69, 33.06], [6.99, 3.02, 30.81], [6.53, 1.33, 29.65], [0.35, 1.67, 28.5], [7.03, 3.01, 26.24], [0.33, 1.66, 23.95], [6.51, 1.31, 22.8], [6.97, 3.02, 21.62], [3.16, 0.68, 33.06], [2.0, 2.01, 30.81], [1.53, 0.32, 29.65], [3.2, 0.66, 28.5], [2.03, 2.0, 26.24], [3.2, 0.67, 23.97], [1.52, 0.34, 22.82], [1.97, 2.12, 21.71], [6.02, 10.77, 33.06], [4.85, 1.0, 30.81], [4.38, 10.42, 29.65], [6.06, 10.76, 28.5], [4.89, 0.99, 26.24], [6.09, 10.75, 23.94], [4.41, 10.4, 22.85], [4.82, 0.95, 21.61], [7.44, 4.71, 33.06], [6.28, 6.05, 30.81], [5.81, 4.36, 29.65], [7.49, 4.7, 28.5], [6.31, 6.04, 26.24], [7.47, 4.7, 24.0], [5.79, 4.33, 22.89], [6.28, 6.0, 21.75], [2.45, 3.7, 33.06], [1.28, 5.04, 30.81], [0.82, 3.35, 29.65], [2.49, 3.69, 28.5], [1.32, 5.03, 26.24], [2.5, 3.71, 23.97], [0.78, 3.39, 22.87], [1.26, 5.1, 21.68], [5.3, 2.7, 33.06], [4.14, 4.03, 30.81], [3.67, 2.34, 29.65], [5.35, 2.68, 28.5], [4.17, 4.02, 26.24], [5.34, 2.65, 23.96], [3.69, 2.36, 22.78], [4.13, 4.03, 21.56], [1.73, 6.73, 33.06], [0.57, 8.07, 30.81], [0.1, 6.38, 29.65], [1.78, 6.72, 28.5], [0.6, 8.06, 26.24], [1.79, 6.74, 23.97], [0.1, 6.41, 22.85], [0.59, 8.07, 21.55], [4.59, 5.72, 33.06], [3.42, 7.06, 30.81], [2.96, 5.37, 29.65], [4.63, 5.71, 28.5], [3.46, 7.05, 26.24], [4.61, 5.68, 23.99], [2.96, 5.39, 22.79], [3.45, 7.06, 21.59]], "relaxed_positions_A": [[7.85, 2.78, 7.26], [0.0, 11.1, 7.28], [1.96, 4.17, 8.5], [1.96, 1.38, 8.5], [7.85, 11.1, 9.96], [0.0, 2.77, 9.91], [1.96, 1.39, 11.32], [1.96, 4.16, 11.32], [0.0, 2.78, 12.72], [0.0, 0.0, 12.72], [1.96, 4.16, 14.1], [1.96, 1.39, 14.1], [7.85, 0.0, 15.49], [7.85, 2.78, 15.49], [1.98, 1.42, 16.85], [1.97, 4.19, 16.88], [0.06, 2.8, 18.23], [-0.01, 0.01, 18.31], [2.07, 3.94, 19.67], [1.97, 1.09, 19.54], [7.85, 8.33, 7.26], [0.0, 5.55, 7.28], [1.96, 9.72, 8.5], [1.96, 6.93, 8.5], [7.85, 5.55, 9.96], [0.0, 8.33, 9.91], [1.96, 6.95, 11.32], [1.96, 9.71, 11.32], [0.0, 8.33, 12.72], [0.0, 5.55, 12.72], [1.96, 9.72, 14.1], [1.96, 6.94, 14.1], [7.85, 5.55, 15.5], [-0.0, 8.33, 15.48], [1.97, 6.94, 16.87], [1.96, 9.74, 16.87], [7.78, 8.3, 18.2], [7.85, 5.55, 18.33], [1.71, 9.53, 19.65], [1.86, 6.76, 19.65], [3.93, 2.78, 7.26], [3.93, 11.1, 7.28], [5.89, 4.17, 8.5], [5.89, 1.38, 8.5], [3.92, 11.1, 9.96], [3.93, 2.77, 9.91], [5.89, 1.39, 11.32], [5.89, 4.16, 11.32], [3.93, 2.78, 12.72], [3.93, 0.0, 12.72], [5.89, 4.16, 14.1], [5.89, 1.39, 14.1], [3.92, 0.0, 15.5], [3.93, 2.78, 15.51], [5.89, 1.38, 16.87], [5.88, 4.17, 16.88], [3.99, 2.77, 18.29], [3.94, 11.11, 18.36], [5.98, 4.37, 19.67], [6.07, 1.56, 19.64], [3.93, 8.33, 7.26], [3.93, 5.55, 7.28], [5.89, 9.72, 8.5], [5.89, 6.93, 8.5], [3.92, 5.55, 9.96], [3.93, 8.33, 9.91], [5.89, 6.95, 11.32], [5.89, 9.71, 11.32], [3.93, 8.33, 12.72], [3.93, 5.55, 12.72], [5.89, 9.72, 14.1], [5.89, 6.94, 14.1], [3.92, 5.55, 15.51], [3.92, 8.32, 15.51], [5.87, 6.91, 16.89], [5.87, 9.68, 16.84], [3.85, 8.34, 18.3], [3.92, 5.55, 18.43], [5.89, 9.99, 19.55], [5.78, 7.17, 19.68], [6.8, 7.73, 33.09], [5.64, 9.07, 30.84], [5.17, 7.38, 29.68], [6.84, 7.72, 28.52], [5.67, 9.06, 26.26], [6.83, 7.74, 24.0], [5.12, 7.35, 22.93], [5.62, 8.99, 21.71], [1.09, 9.75, 33.09], [7.78, 11.09, 30.84], [7.31, 9.4, 29.68], [1.13, 9.74, 28.52], [7.81, 11.08, 26.26], [1.09, 9.75, 23.96], [7.3, 9.41, 22.8], [7.77, 11.07, 21.44], [3.94, 8.74, 33.09], [2.78, 10.08, 30.84], [2.31, 8.39, 29.68], [3.99, 8.73, 28.52], [2.81, 10.07, 26.26], [3.95, 8.73, 24.0], [2.29, 8.41, 22.82], [2.75, 10.15, 21.68], [0.38, 1.68, 33.09], [7.06, 3.01, 30.84], [6.6, 1.33, 29.68], [0.42, 1.66, 28.52], [7.1, 3.0, 26.26], [0.36, 1.66, 23.95], [6.55, 1.3, 22.81], [6.99, 3.01, 21.61], [3.23, 0.67, 33.09], [2.07, 2.0, 30.84], [1.6, 0.32, 29.68], [3.27, 0.65, 28.52], [2.1, 1.99, 26.26], [3.24, 0.68, 23.99], [1.55, 0.34, 22.83], [2.01, 2.13, 21.68], [6.09, 10.76, 33.09], [4.92, 0.99, 30.84], [4.45, 10.41, 29.68], [6.13, 10.75, 28.52], [4.96, 0.99, 26.26], [6.12, 10.75, 23.97], [4.43, 10.4, 22.87], [4.86, 0.93, 21.62], [7.51, 4.71, 33.09], [6.35, 6.04, 30.84], [5.88, 4.35, 29.68], [7.56, 4.69, 28.52], [6.38, 6.03, 26.26], [7.51, 4.69, 24.01], [5.81, 4.33, 22.9], [6.31, 6.01, 21.73], [2.52, 3.7, 33.09], [1.35, 5.03, 30.84], [0.89, 3.34, 29.68], [2.56, 3.68, 28.52], [1.39, 5.02, 26.26], [2.53, 3.71, 23.99], [0.82, 3.38, 22.88], [1.3, 5.09, 21.67], [5.37, 2.69, 33.09], [4.21, 4.02, 30.84], [3.74, 2.33, 29.68], [5.42, 2.67, 28.52], [4.24, 4.01, 26.26], [5.37, 2.65, 23.97], [3.72, 2.35, 22.79], [4.16, 4.03, 21.54], [1.8, 6.72, 33.09], [0.64, 8.06, 30.84], [0.17, 6.37, 29.68], [1.85, 6.71, 28.52], [0.67, 8.05, 26.26], [1.82, 6.73, 23.99], [0.14, 6.4, 22.86], [0.66, 8.08, 21.57], [4.66, 5.72, 33.09], [3.49, 7.05, 30.84], [3.03, 5.36, 29.68], [4.7, 5.7, 28.52], [3.53, 7.04, 26.26], [4.64, 5.68, 23.99], [2.99, 5.39, 22.79], [3.48, 7.06, 21.58]], "largest_force_eV_per_A": 0.022}, "run_times": ["structure search with the learned potential PET-MAD and D3 (168 atoms): 303 s on 16 vCPUs (AMD EPYC).", "r²SCAN+rVV10 relaxation of a slab in our DFT code, 5 runs (80 to 168 atoms): 115 to 792 s each on 16 vCPUs (Intel Xeon).", "r²SCAN+rVV10 single point of a slab in our DFT code, 2 runs (168 atoms): 237 to 266 s each on 60 vCPUs (AMD EPYC).", "r²SCAN+rVV10 single point of a slab in our DFT code, 3 runs (80 to 88 atoms): 103 to 168 s each on 16 vCPUs (Intel Xeon)."]}